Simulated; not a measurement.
{"formula": "Cs3In2F9", "space_group": "P-3m1", "property": "relaxed structure and formation energy", "method": {"name": "r²SCAN", "program": "dft", "known_error": "On oxides and halides in our tests, it missed measured formation enthalpies by 0.07 eV per atom and volumes by 1% on average. Its competing phases and elements may have used any of our builds. Put on one zero, their energies agreed within 0.13 meV per atom in nine of ten, but about one magnetic run in fifty ended in another state."}, "notes": ["A learned potential took the relaxation's first steps, and DFT finished it. No distortion of lower symmetry was looked for, except any that an order of spins or orbitals brings, so the crystal may be unstable against one.", "The hull is built from a list of measured and predicted phases of these elements, in the same method. Most of those were relaxed by a learned potential and then loosely by DFT, which in a few left the potential's cell as it was.", "A label such as Cs1 counts that element's sites, in the structure's order.", "The formation energy is relative to bcc Cs, tetragonal In and F₂ molecules.", "Our list of phases has no other structure of this formula, so none was compared.", "The gap of a halide in r²SCAN is typically 25 to 35% too narrow, by our tests."], "structure": {"cell": {"a": 6.269, "c": 8.119}, "sites": [["Cs", "1a", 0, 0, 0], ["Cs", "2d", "1/3", "2/3", 0.3736], ["In", "2d", "1/3", "2/3", 0.8499], ["F", "3e", 0.5, 0, 0], ["F", "6i", 0.1783, 0.8217, 0.7117]], "relaxed_in": "r²SCAN", "before_relaxation": {"source": "a calculated one, made by putting other elements into a structure from the Materials Project or the Crystallography Open Database and relaxing it with the learned potential PET-OMat", "space_group": "P-3m1", "cell": {"a": 6.391, "c": 8.308}, "sites": [["Cs", "1a", 0, 0, 0], ["Cs", "2d", "1/3", "2/3", 0.3733], ["In", "2d", "1/3", "2/3", 0.8502], ["F", "3e", 0.5, 0, 0], ["F", "6i", 0.1788, 0.8212, 0.7138]]}}, "values": {"formation_energy_eV_per_atom": -2.919, "energy_above_hull_meV_per_atom": 48, "cohesive_energy_eV_per_atom": 3.97, "band_gap_eV": 4.86, "gap_is_direct": true, "least_direct_gap_eV": 4.86, "density_g_per_cm3": 4.8, "volume_Å3_per_atom": 19.73, "magnetic_order": "none", "dimensions_of_bonding": 3, "is_polar": false, "nearest_neighbours_Å": {"In–F": 2.02, "Cs–F": 3.04}, "neighbours": {"Cs1": "12 F (6 at 3.04 and 6 at 3.13 Å) [CsF₁₂ cuboctahedron]", "Cs2": "12 F (6 at 3.21, 3 at 3.22 and 3 at 3.53 Å) [distorted CsF₁₂ cuboctahedron]", "In": "6 F (3 at 2.02 and 3 at 2.18 Å) [InF₆ octahedron]", "F1": "2 In at 2.18 Å (180° apart) and 4 Cs (2 at 3.13 and 2 at 3.53 Å)", "F2": "1 In at 2.02 Å and 4 Cs (1 at 3.04, 2 at 3.21 and 1 at 3.22 Å)"}, "shortest_distances_of_other_pairs_Å": {"Cs–In": 3.82}, "lowest_mixture_of_other_formulas": [{"formula": "Cs2InF5", "space_group": "Pnma", "share_of_atoms": 0.571, "formation_energy_eV_per_atom": -2.984, "structure_is_by_analogy": true}, {"formula": "CsInF4", "space_group": "Pbcm", "share_of_atoms": 0.429, "formation_energy_eV_per_atom": -2.943, "structure_is_by_analogy": true}], "energy_above_that_mixture_meV_per_atom": 48}, "notes_on_the_results": {"notes": ["Through its 6 F, In shares corners with 3 In (In–F–In 180°). That count leaves out Cs.", "No moments survive from a start with parallel spins.", "The band gap is direct, at Γ."]}, "run_times": {"relaxation_and_ground_state": ["The learned potential PET-MAD, first guess at the structure, which DFT may not use (14 atoms): 11 s on 4 vCPUs (AMD EPYC).", "r²SCAN single point, 2 runs (14 atoms): 10 s (36 k-points, spin-polarised) and 13 s (144 k-points) on 4 vCPUs (Intel Xeon).", "r²SCAN relaxation (14 atoms, 36 k-points, 6 steps): 11 s on 4 vCPUs (Intel Xeon Platinum 8488C).", "r²SCAN single point with band energies (14 atoms, 36 k-points, bands at 46 k-points): 5 s on 16 vCPUs (AMD EPYC).", "r²SCAN single point with band energies (14 atoms, 36 k-points, bands at 3 k-points): 6 s on 4 vCPUs (Intel Xeon 6975P-C).", "Together these used 4.7 vCPU-minutes."]}}